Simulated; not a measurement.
{"material": "amorphous Al₄₉Y₂₉Hf₂₂ oxide", "family": "amorphous high-κ oxides", "design": {"base": "Al", "second": "Y", "second_percent": 29, "third": "Hf", "third_percent": 22, "fourth": null, "fourth_percent": 0, "nitrogen": 0}, "nominal_atomic_percent": {"Al": 18.77, "Hf": 8.43, "O": 61.69, "Y": 11.11}, "method": "One cell of this glass, which learned potentials quenched from the melt and DFT then relaxed. One cell's values scatter about the glass's. Springs kept the hot anions from pairing. So fast a quench leaves more disorder than a real glass has, and the composition may really crystallise or unmix. VASP then calculated the cells in r²SCAN+rVV10 at one k-point, without spin. A cell counts as relaxed if no force is over 0.15 eV/Å. A learned potential proposes how the ions follow a strain or a field, and directions in which it slides are pinned. That can leave one cell's modulus a fifth too high. The moduli are Voigt's averages, an upper bound. Neighbours are counted within 1.32 times the cation's usual distance to its three nearest anions, and their means are over the cations. The mean bond length averages each kind of bond's median. The formation energy is from the elements' crystals and molecules, whose runs had their own cutoff and k-meshes, with no correction. The electrons' responses are plain r²SCAN's. The spectrum is of independent electrons on a finer mesh, with the empty bands raised by HSE06's shift. Tauc's line is fitted where α is 30,000 to 200,000 per cm, and no gap is given where it ends well below the cells' lowest transitions. The index is at 633 nm, from ε∞ in a finite field, with that spectrum's dispersion.", "check_against_measurements": {"summary": "Against measurements on dense films and bulk glasses of oxides and oxynitrides, this method's mean error, and its root-mean-square error in a change, were: density 1% low and 5% (45 cases); Young's modulus 18% low and 21% (29 cases); index 1% high and 3% (34 cases); dielectric constant κ 3% low and 37% (76 cases); Tauc gap 13% low and 23% (31 cases, and 1 with no value). Over amorphous materials of all sorts, they were 1% high and 2% for 50 bond lengths, and 1% high and 13% for 53 coordination numbers. No formation energy or thermal conductivity was compared.", "properties": {"density": {"bar": "met", "least_change_taken_as_resolved": "12%"}, "Young's modulus": {"bar": "missed, with an error in a change of 21% (23% among films), against a bar of 11% and 64% for predicting no change", "least_change_taken_as_resolved": "26%"}, "refractive index": {"bar": "missed, with an error in a change of 4.1% among films, against a bar of 3.5% and 19% for predicting no change", "least_change_taken_as_resolved": "7%"}, "dielectric constant κ": {"bar": "missed, with an error in a change of 37% (45% among films), against a bar of 15% and 90% for predicting no change", "least_change_taken_as_resolved": "57%"}, "Tauc gap": {"bar": "missed, with an error in a change of 23%, against a bar of 9% and 39% for predicting no change", "least_change_taken_as_resolved": "26%"}, "mean bond length": {"bar": "missed, with an error in a change of 2.7% among films, against a bar of 2% and 22% for predicting no change", "least_change_taken_as_resolved": "4%"}, "mean coordination number": {"bar": "missed, with an error in a change of 13% (15% among films), against a bar of 10% and 69% for predicting no change", "least_change_taken_as_resolved": "17%"}}}, "atoms_in_the_cell": {"Al": 19, "Hf": 9, "O": 63, "Y": 11}, "density_g_per_cm3": 5.485, "youngs_modulus_gpa": 129.069, "mean_coordination": 5.513, "mean_bond_length_angstrom": 2.064, "formation_energy_ev_per_atom": -3.532, "static_dielectric_constant": 13.524, "refractive_index": 1.876, "tauc_gap_ev": 5.796, "bulk_modulus_gpa": 104.852, "shear_modulus_gpa": 49.84, "electronic_dielectric_constant": 3.44, "hse06_gap_between_levels_at_gamma_ev": 5.214, "failures": [], "structure_from_the_learned_potential": {"cubic_cell_side_angstrom": 10.758, "positions_angstrom": {"Al": [[7.749, 3.931, 7.292], [10.319, 9.762, 0.907], [8.909, 7.291, 2.411], [0.614, 10.024, 8.86], [0.94, 8.665, 3.252], [8.031, 9.755, 9.465], [2.889, 8.141, 10.299], [7.871, 9.122, 6.458], [5.838, 4.626, 9.452], [2.716, 1.34, 9.02], [1.49, 5.953, 4.936], [7.752, 2.336, 2.421], [2.435, 0.414, 6.289], [6.273, 2.588, 4.986], [7.414, 9.955, 1.579], [10.658, 8.455, 5.978], [3.466, 8.698, 7.542], [5.278, 10.154, 10.113], [3.392, 10.061, 1.895]], "Hf": [[5.29, 4.747, 2.986], [5.474, 0.486, 3.194], [0.196, 6.679, 10.389], [0.591, 0.744, 3.581], [8.388, 1.903, 9.586], [7.721, 6.436, 5.382], [2.341, 5.909, 2.174], [2.977, 4.872, 9.817], [9.8, 0.841, 6.833]], "O": [[7.255, 3.634, 9.062], [5.886, 2.543, 2.669], [4.346, 0.935, 9.735], [10.566, 0.579, 1.654], [7.36, 2.354, 0.565], [9.478, 0.252, 8.96], [7.429, 8.268, 2.165], [1.448, 4.969, 0.56], [7.958, 0.08, 6.439], [7.758, 3.016, 4.201], [2.247, 1.139, 4.726], [8.908, 4.859, 6.177], [10.213, 8.556, 2.294], [5.919, 5.969, 4.548], [6.482, 8.18, 5.895], [4.878, 9.49, 8.331], [1.036, 4.25, 5.698], [8.827, 6.136, 3.735], [7.951, 8.627, 8.135], [9.176, 3.381, 2.092], [0.897, 5.245, 3.391], [4.331, 6.573, 2.457], [4.182, 7.191, 6.957], [4.421, 4.512, 8.398], [6.874, 0.401, 9.218], [6.773, 5.592, 7.156], [1.765, 9.94, 2.439], [4.034, 6.824, 10.032], [1.075, 0.71, 7.425], [6.765, 5.311, 1.802], [3.873, 9.329, 0.361], [1.549, 5.922, 8.873], [0.01, 8.804, 10.207], [8.981, 8.07, 5.592], [6.507, 8.799, 10.243], [2.025, 7.435, 3.761], [3.212, 5.589, 4.907], [3.101, 9.539, 6.069], [4.804, 4.25, 0.085], [8.647, 10.032, 0.377], [3.502, 1.341, 7.358], [3.774, 1.019, 2.118], [10.147, 1.554, 4.966], [9.674, 5.683, 9.259], [5.894, 10.72, 1.061], [9.022, 2.567, 7.6], [7.553, 0.478, 2.84], [0.988, 2.565, 2.894], [9.858, 3.008, 10.238], [3.407, 4.157, 2.388], [0.632, 6.879, 6.154], [1.868, 7.456, 0.823], [1.44, 0.486, 9.974], [4.521, 9.459, 3.187], [2.396, 2.939, 9.755], [9.55, 6.394, 1.041], [10.5, 9.448, 7.353], [5.606, 0.935, 5.104], [6.392, 2.93, 6.703], [0.384, 9.552, 4.665], [4.792, 3.534, 4.698], [2.213, 8.84, 8.786], [6.71, 6.05, 9.938]], "Y": [[8.427, 4.653, 0.33], [2.54, 3.29, 4.26], [0.026, 5.096, 7.466], [4.745, 5.0, 6.366], [9.845, 3.911, 4.083], [6.088, 7.499, 8.324], [5.01, 2.184, 0.636], [5.828, 7.148, 0.877], [5.626, 0.779, 7.377], [0.749, 2.395, 0.639], [4.29, 7.766, 4.653]]}}, "structure_relaxed_by_dft": {"cubic_cell_side_angstrom": 10.751, "positions_angstrom": {"Al": [[7.755, 3.932, 7.296], [10.313, 9.751, 0.913], [8.906, 7.285, 2.408], [0.607, 10.014, 8.862], [0.942, 8.658, 3.251], [8.031, 9.75, 9.459], [2.874, 8.142, 10.304], [7.864, 9.116, 6.438], [5.833, 4.625, 9.455], [2.71, 1.344, 9.009], [1.5, 5.94, 4.939], [7.742, 2.34, 2.409], [2.432, 0.418, 6.282], [6.279, 2.572, 4.997], [7.411, 9.951, 1.586], [10.66, 8.445, 5.982], [3.458, 8.68, 7.539], [5.27, 10.147, 10.109], [3.371, 10.063, 1.888]], "Hf": [[5.295, 4.735, 2.984], [5.459, 0.5, 3.173], [0.202, 6.658, 10.375], [0.567, 0.744, 3.58], [8.382, 1.908, 9.581], [7.725, 6.43, 5.376], [2.347, 5.907, 2.188], [2.986, 4.88, 9.817], [9.795, 0.841, 6.839]], "O": [[7.246, 3.634, 9.061], [5.866, 2.539, 2.643], [4.342, 0.93, 9.713], [10.54, 0.583, 1.655], [7.351, 2.372, 0.561], [9.479, 0.25, 8.966], [7.425, 8.263, 2.171], [1.449, 4.979, 0.561], [7.952, 0.084, 6.449], [7.725, 3.047, 4.17], [2.237, 1.121, 4.712], [8.912, 4.84, 6.168], [10.203, 8.551, 2.302], [5.929, 5.959, 4.541], [6.478, 8.173, 5.874], [4.867, 9.474, 8.333], [1.07, 4.233, 5.695], [8.828, 6.13, 3.733], [7.945, 8.631, 8.119], [9.188, 3.357, 2.083], [0.889, 5.253, 3.389], [4.335, 6.565, 2.458], [4.179, 7.177, 6.95], [4.424, 4.517, 8.397], [6.869, 0.402, 9.221], [6.786, 5.585, 7.15], [1.743, 9.938, 2.423], [4.015, 6.82, 10.039], [1.072, 0.734, 7.413], [6.776, 5.305, 1.806], [3.868, 9.328, 0.36], [1.547, 5.915, 8.867], [0.007, 8.789, 10.201], [8.984, 8.064, 5.592], [6.505, 8.796, 10.241], [2.028, 7.431, 3.764], [3.224, 5.576, 4.873], [3.096, 9.539, 6.076], [4.803, 4.282, 0.104], [8.642, 10.014, 0.38], [3.497, 1.357, 7.345], [3.746, 1.032, 2.102], [10.127, 1.56, 4.974], [9.663, 5.661, 9.246], [5.886, 10.72, 1.063], [9.03, 2.577, 7.609], [7.548, 0.491, 2.837], [0.968, 2.573, 2.909], [9.863, 3.005, 10.228], [3.402, 4.142, 2.378], [0.629, 6.859, 6.152], [1.852, 7.458, 0.831], [1.442, 0.484, 9.962], [4.495, 9.463, 3.18], [2.415, 2.936, 9.765], [9.547, 6.392, 1.035], [10.504, 9.454, 7.346], [5.603, 0.927, 5.096], [6.403, 2.921, 6.708], [0.379, 9.547, 4.664], [4.801, 3.518, 4.697], [2.207, 8.828, 8.786], [6.705, 6.051, 9.929]], "Y": [[8.418, 4.648, 0.325], [2.555, 3.263, 4.247], [0.034, 5.049, 7.463], [4.75, 4.999, 6.357], [9.85, 3.906, 4.072], [6.093, 7.491, 8.32], [4.976, 2.196, 0.619], [5.823, 7.145, 0.879], [5.618, 0.77, 7.376], [0.747, 2.409, 0.659], [4.308, 7.763, 4.644]]}}, "run_times": ["melt and quench on the learned potential PET-MAD-S 1.6 (with VASP's single points, to correct its pressure), 6 runs (99 to 102 atoms): 3,064 to 4,604 s each on 4 vCPUs (Intel Xeon).", "r²SCAN+rVV10 relaxation in VASP, 6 runs (99 to 102 atoms): 276 to 887 s each on 16 vCPUs (AMD EPYC, Intel Xeon).", "r²SCAN response to a field in VASP, 4 runs (99 to 102 atoms): 790 to 992 s each on 16 vCPUs (AMD EPYC, Intel Xeon).", "r²SCAN+rVV10 force constants in VASP, 4 runs (99 to 102 atoms): 483 to 753 s each on 16 vCPUs (AMD EPYC, Intel Xeon).", "r²SCAN+rVV10 elastic constants in VASP, 6 runs (99 to 102 atoms): 701 to 1,122 s each on 16 vCPUs (AMD EPYC, Intel Xeon).", "HSE06 levels in VASP, 4 runs (99 to 102 atoms): 127 to 223 s each on 16 vCPUs (AMD EPYC, Intel Xeon).", "r²SCAN optical spectrum in VASP, 4 runs (99 to 102 atoms): 735 to 1,131 s each on 16 vCPUs (AMD EPYC)."]}